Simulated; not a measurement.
{"formula": "Y3CuAl3Ge2", "space_group": "P-62m", "property": "Bader charges", "method": {"name": "r²SCAN, with Bader's analysis of the density", "program": "our DFT code", "known_error": "In our tests on over 100 crystals, our DFT code's and VASP's mean charges of an element differed by 0.01 e in the median, and by about 0.3 e at most, in perchlorates, where our DFT code's match a calculation with all the electrons."}, "notes": ["A Bader charge is not an oxidation state: in a salt it's usually smaller, and in an alloy it also counts how the atoms share the space.", "Our own script averages the atoms' charges, and gives any maximum of the density on a bond between two like atoms of a non-metal or metalloid to those atoms.", "Electrons between the atoms, as in an electride, count as an atom's unless the density has a maximum there."], "values": {"mean_charges_e": {"Y": 1.56, "Cu": -1.75, "Al": 0.45, "Ge": -2.14}, "mean_basin_volumes_Å3": {"Y": 15.9, "Cu": 22.1, "Al": 15.8, "Ge": 29.7}}, "structure": {"cell": {"a": 6.996, "c": 4.164}, "sites": [["Y", "3f", 0.4027, 0, 0], ["Cu", "1a", 0, 0, 0], ["Al", "3g", 0.7698, 0, 0.5], ["Ge", "2d", "1/3", "2/3", 0.5]], "relaxed_in": "r²SCAN", "starting_structure": "a calculated one from the Alexandria database"}, "ground_state": {"method": "r²SCAN", "program": "our DFT code", "energy_above_hull_meV_per_atom": 0, "magnetic_order": "none"}, "run_times": {"this_property": ["Our DFT code, r²SCAN single point with Bader charges (9 atoms, 588 k-points): 26 s on 4 vCPUs (AMD EPYC)."]}}